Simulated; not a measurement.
{"formula": "PtCu3Au", "space_group": "C2/c", "property": "orbital make-up of the electronic states", "method": {"name": "r²SCAN, with Löwdin's projections of the states", "program": "our DFT code", "known_error": "In our tests on 61 crystals, our DFT code and VASP agreed within 0.05 eV on a centre and 1 point on a share nine times in ten, but another choice of orbitals often changes a share by 10 to 60% of itself, and typically moves a centre by 0.1 eV, or by 0.3 for an early metal's d and 0.7 for a metal's p."}, "notes": ["Our DFT code projects the states on free atoms' orbitals, made orthogonal by Löwdin's method, and our own script averages over energy, so counts and shares are approximate.", "A shell's centre is the mean energy of the middle 80% of its filled states, over all its element's atoms, and its marks are the means around their 10% and 90% points. Its count includes its share of the bonds, so a formally empty shell has one too.", "Energies are from the Fermi level, and states are counted down to −12 eV. A shell may have gaps between its marks, so its centre is a mean and needn't be a level. Weight in a distant band can pull a mark far out, and the centre too.", "Densities of states are of both spins, and are converged to about 5%, except beside narrow peaks and in dips. Those at the Fermi level are averaged over about 0.1 eV, so beside a steep edge they take in its tail.", "These states are calculated without spin–orbit coupling, which would split Au 5d and Pt 5d."], "caution": "Some of these results are doubtful; see the notes after them.", "values": {"filled_shells": {"Pt 5d": {"electrons_per_atom": 9.3, "centre_eV": -2.98, "lower_mark_eV": -5.7, "upper_mark_eV": -0.9}, "Cu 3d": {"electrons_per_atom": 9.8, "centre_eV": -2.52, "lower_mark_eV": -4.3, "upper_mark_eV": -1.3}, "Au 5d": {"electrons_per_atom": 9.7, "centre_eV": -4.89, "lower_mark_eV": -6.3, "upper_mark_eV": -2.0}}, "states_at_the_fermi_level_per_eV_per_atom": 0.3, "mean_states_per_eV_per_atom_in_ranges_from_the_fermi_level": {"−1.5 to 0 eV": 1.03, "−0.3 to 0 eV": 0.32, "0 to 0.3 eV": 0.29, "0 to 1.5 eV": 0.27}, "shares_at_the_fermi_level_percent": {"Cu 3d": 26, "Pt 5d": 20, "Au 5d": 5, "the rest": 49}, "states_at_the_fermi_level_per_eV_per_atom_of_its_element": {"Pt 5d": 0.3, "Cu 3d": 0.13, "Au 5d": 0.072}}, "structure": {"cell": {"a": 4.513, "b": 13.676, "c": 4.52, "beta": 104.29}, "sites": [["Pt", "4e", 0, 0.145, 0.25], ["Cu", "4e", 0, 0.5466, 0.25], ["Cu", "4e", 0, 0.7501, 0.25], ["Cu", "4e", 0, 0.9548, 0.25], ["Au", "4e", 0, 0.3527, 0.25]], "relaxed_in": "r²SCAN", "starting_structure": "a calculated one from the Alexandria database"}, "ground_state": {"method": "r²SCAN", "program": "our DFT code", "energy_above_hull_meV_per_atom": 22, "magnetic_order": "none"}, "notes_on_the_results": {"notes": ["Within 1.5 eV of the Fermi level the density of states, per eV and atom and averaged over about 0.1 eV, is highest (2.08) at −1.05 eV. Within 1.5 eV of the Fermi level it is lowest (0.24) at +0.60 eV.", "The rest of the states lies in shells that aren't named, such as most elements' outer s, or in no orbital, as between the atoms. At the Fermi level it is so large that the named shells are a poor description. Most metals' empty p shells aren't projected on, so their neighbours' counts and shares take in part of that weight."]}, "run_times": {"this_property": ["Our DFT code, r²SCAN single point with density of states (10 atoms, 648 k-points, 3,840-point k-mesh for the density of states): 2.1 min on 16 vCPUs (Intel Xeon)."]}}